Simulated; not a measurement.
{"formula": "Sc6AsO12", "space_group": "R-3", "property": "Bader charges", "method": {"name": "r²SCAN, with Bader's analysis of the density", "program": "our DFT code", "known_error": "In our tests on over 100 crystals, our DFT code's and VASP's mean charges of an element differed by 0.01 e in the median, and by about 0.3 e at most, in perchlorates, where our DFT code's match a calculation with all the electrons."}, "notes": ["A Bader charge is not an oxidation state: in a salt it's usually smaller, and in an alloy it also counts how the atoms share the space.", "Our own script averages the atoms' charges, and gives any maximum of the density on a bond between two like atoms of a non-metal or metalloid to those atoms.", "Electrons between the atoms, as in an electride, count as an atom's unless the density has a maximum there.", "The remaining notes are on the crystal's structure and ground state.", "r²SCAN can give a metal moments that are too large, or that the real one lacks, and can choose the wrong order."], "caution": "The crystal's structure or ground state is in some doubt; see the notes after the results.", "values": {"mean_charges_e": {"Sc": 2.11, "As": 2.88, "O": -1.3}, "mean_basin_volumes_Å3": {"Sc": 8.3, "As": 6.0, "O": 12.6}}, "structure": {"cell": {"a": 9.1, "c": 8.654}, "sites": [["Sc", "18f", 0.0471, 0.2598, 0.6485], ["As", "3a", 0, 0, 0], ["O", "18f", 0.0319, 0.2208, 0.3989], ["O", "18f", 0.0398, 0.1886, 0.8877]], "relaxed_in": "r²SCAN", "starting_structure": "a calculated one from the Alexandria database"}, "ground_state": {"method": "r²SCAN", "program": "our DFT code", "energy_above_hull_meV_per_atom": 63, "magnetic_order": "ferromagnetic"}, "notes_on_the_results": {"notes": ["The remaining notes are on the crystal's structure and ground state.", "The ground state's Fermi level lies about 0.1 eV below a gap of about 4.2 eV, with 1 hole between them for every 19 atoms. The crystal's carriers and moments are those of holes in its anions' p bands. A functional without exact exchange spreads such holes too far, and so can a hybrid on the same symmetric structure. A real crystal would probably trap them, on single anions or in bonds between two, and not be a magnetic metal."]}, "run_times": {"this_property": ["Our DFT code, r²SCAN single point with Bader charges (19 atoms, 540 k-points, spin-polarised): 53 s on 16 vCPUs (AMD EPYC)."]}}